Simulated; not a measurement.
{"formula": "FeSi2", "space_group": "Fm-3m", "property": "magnetocrystalline anisotropy and orbital moments", "method": {"name": "r²SCAN with spin–orbit coupling, in the projected form, by second variation, summed by tetrahedra", "program": "dft", "known_error": "On 20 ferromagnetic metals in our tests, given their measured structures and orders, it had the measured easy direction for 16 and the anisotropy constant within a factor of two for 10, but another order can reverse its sign. r²SCAN has no unique form for spins that can tilt. On 60 random magnets with small cells, in the DFT code but with smearing, older PAW data and coarser k-meshes, the spin–orbit part in its multicollinear form, which we trust less, differed from the projected form's by a median of 21%, and had the other sign for 6. In the projected form, second variation came within 10% of self-consistent runs for 56 of the 58 of those that had both."}, "notes": ["In the calculated order, spins are opposed in half of the Fe–Fe pairs at 3.80 Å and in all at 5.37 Å. The real crystal's pattern can be another.", "The anisotropy is for 0 K, and includes the dipolar energy. We haven't tested the orbital moments against measurements.", "The remaining notes are on the crystal's structure and ground state.", "r²SCAN puts the magnetic metals Cr, Fe and Co too low in energy beside many of their compounds, so one that has been made can seem unstable, most of all where that element is among its competing phases.", "r²SCAN can give a metal moments that are too large, or that the real one lacks, and can choose the wrong order."], "caution": "The crystal's structure or ground state is in some doubt; see the notes after the results.", "values": {"anisotropy_constant_MJ_per_m3": 0.047, "anisotropy_energy_meV_per_magnetic_atom": 0.011, "easy_axis": "[1 1 −1]", "direction_is_clear_of_the_k_point_error": true, "orbital_moments_μB": {"spins along [1 1 −1]": {"Fe": 0.033}, "spins along [1 −1 0]": {"Fe": 0.033}}}, "structure": {"cell": {"a": 5.37}, "sites": [["Fe", "4a", 0, 0, 0], ["Si", "8c", 0.25, 0.25, 0.25]], "relaxed_in": "r²SCAN", "starting_structure": "a calculated one from the Materials Cloud three-dimensional crystals database, as copied in the data set Massive Atomic Diversity"}, "ground_state": {"method": "r²SCAN", "program": "dft", "energy_above_hull_meV_per_atom": 205, "magnetic_order": "antiferromagnetic"}, "notes_on_the_results": {"notes": ["Spin–orbit coupling is added to the collinear state by second variation. In r²SCAN the spin moments within atomic spheres are Fe ±1.01 μB.", "The easy axis is [1 1 −1]. Spins at right angles to it, along [1 −1 0], cost 0.0114 meV per magnetic atom more, so K = 0.047 MJ/m³, to within about 0.012 from the k-points and how they are summed. The order has less symmetry than the crystal, and this is for the domain whose spins are reversed by the shortest step along [110] and kept by that along [011].", "In meV per magnetic atom, the energy along [1 −1 0] less that along [1 1 −1] is made of +0.0211 from spin–orbit coupling in second variation with smearing, −0.0016 from removing the smearing and −0.0081 from the dipolar fields between the atoms (without a sample's shape). Half the change in each element's spin–orbit energy is Fe +0.0221, Si −0.0020. That splits what two elements cause together equally between them, and would add up to the first part if second order were exact.", "Orbital moments are means over a site's atoms, projected on orthogonalised (Löwdin) atomic orbitals, in second variation, and positive where parallel to the atom's spin.", "The dipolar part is summed over the spin density of the run without spin–orbit coupling. It leaves out each atom's field on itself, taking an atom to be all the points that lie nearest to it. With touching spheres as the atoms, it would be −0.0088 meV per magnetic atom, in place of −0.0081.", "In its projected form, r²SCAN sees the spin density only along the direction that is being tested, so a tilt of the spins away from that direction has no exchange field.", "The finest k-mesh has 4,000 points. The directions' energies are summed on it by tetrahedra, which have no smearing but converge more slowly with the k-mesh. The density, the spin and orbital moments and the elements' shares have a Gaussian smearing of 0.1 eV. The PAW data and the cutoff, of 561 eV, are the defaults of the DFT code.", "The remaining notes are on the crystal's structure and ground state.", "The crystal lies 205 meV per atom above another structure of this formula, a measured one (COD 2106045) in space group Cmce.", "In its magnetic order, a distortion strains the crystal by up to 0.3%, which is averaged out in the structure that is given."]}, "run_times": {"this_property": ["r²SCAN single point (6 atoms, 500 k-points, spin-polarised): 10 s on 4 vCPUs (Intel Xeon).", "NumPy and SciPy, dipolar sum over the spin density: 2 s on 4 vCPUs (Intel Xeon).", "r²SCAN single point with force-theorem magnetic anisotropy, continued from the converged state (6 atoms, 500 k-points, 4,000-point k-mesh for the non-self-consistent bands, spin-polarised): 71 s on 4 vCPUs (Intel Xeon).", "Together these used 5.5 vCPU-minutes."]}}